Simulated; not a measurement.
{"formula": "Y2Ag3Au2", "space_group": "Cmmm", "property": "plasma frequency and Fermi velocity", "method": {"name": "r²SCAN", "program": "The DFT code and BoltzTraP2 26.3.1", "known_error": "In our tests on 28 metals, its plasma frequencies missed the measured ones by 13% in the median and were mostly too high, most of all in the magnets Fe and FeSn, at 1.7 and 2.6 times the measured."}, "notes": ["BoltzTraP2 interpolated the bands from 627 irreducible k-points. The sums over the Fermi surface are at 300 K, without spin–orbit coupling. The plasma frequency is Drude's, unscreened. All electrons are taken to have one mean free path λ, which isn't calculated. Correlations that make electrons heavier are left out."], "values": {"plasma_frequency_eV": 4.44, "rms_fermi_velocity_1e5_m_per_s": 6.27, "resistivity_times_mean_free_path_1e-16_ohm_m2": 16.6, "lowest_plasma_frequency_eV": 4.22, "highest_plasma_frequency_eV": 4.63, "resistivity_times_mean_free_path_along_best_axis_1e-16_ohm_m2": 15.5, "resistivity_times_mean_free_path_along_worst_axis_1e-16_ohm_m2": 19.2}, "structure": {"cell": {"a": 4.045, "b": 20.487, "c": 3.611}, "sites": [["Y", "4i", 0, 0.1506, 0], ["Ag", "2a", 0, 0, 0], ["Ag", "4j", 0, 0.4344, 0.5], ["Au", "4j", 0, 0.2952, 0.5]], "relaxed_in": "r²SCAN", "starting_structure": "a calculated one from the Alexandria database"}, "ground_state": {"method": "r²SCAN", "program": "dft", "energy_above_hull_meV_per_atom": 83, "magnetic_order": "none"}, "notes_on_the_results": {"notes": ["The plasma frequency is 4.63 eV along a, 4.45 along b and 4.22 along c, with a root mean square of 4.44. On their own k-mesh, these sums have 0.41 states per eV and atom at the Fermi level.", "The resistivity times λ is 15.5 × 10⁻¹⁶ Ω m² along a, 15.7 along b and 19.2 along c, with a harmonic mean of 16.6."]}, "run_times": {"this_property": ["r²SCAN single point with band energies (7 atoms, 288 k-points, bands at 102 k-points): 11 s on 4 vCPUs (AMD EPYC).", "r²SCAN single point with band energies, 4 runs (7 atoms, 288 k-points): from 7 s (bands at 258 k-points) to 14 s (bands at 320 k-points) on 16 vCPUs, summing to 41 s.", "BoltzTraP2, band interpolation and Boltzmann transport, 3 runs (7 atoms, 5 bands): from 10 s (102 irreducible k-points) to 12 s (627 irreducible k-points) on 4 vCPUs (AMD EPYC), summing to 34 s.", "Together these used 14 vCPU-minutes."]}}